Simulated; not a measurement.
{"series": "A metal's adatom takes a ligand from the terrace and desorbs (the metal and its face: Al on Al(111); the atoms of that element that it already has: 0; its other ligands, which are O atoms: 0; the atoms of that element on the cell's terrace: 1)", "what_changes": "the element that it takes", "about": "These values are gathered from the members' own records, and the series may have further members that aren't given here. A pair of members is compared in the methods that have both. The methods disagree on it if two put it in opposite orders, each by more than any stated margin, and it's otherwise too close to tell if one is within that margin. Signs are counted likewise. A percentage is null where the mean size is within the margin. Agreement between methods doesn't show that they're right.", "quantities": [{"quantity": "the barrier to the ligand's uptake, from the lowest earlier minimum, in eV", "methods_and_checks": ["Plane-wave PAW DFT on slabs in the DFT code, with no zero-point terms. A learned potential proposed the structures, r²SCAN+rVV10 converged them, and any other method is a single point on those. This sort of step hasn't been checked against measurements. In a related check of 14 measured bonds of H, O, Cl and I atoms to metals, r²SCAN+rVV10 overbound by a mean 12% (28% in the four with a halogen), where RPBE erred by 5%. RPBE has no dispersion term, so can put a state that dispersion binds, as it does a large adsorbed molecule, far too high. The methods' agreement is therefore also counted without it. Each member's path starts from just one arrangement. So a difference of several tenths of an eV, or as much as a barrier itself, may only reflect the side from which the ligand comes, or a missed path."], "members": [{"member": "H", "note": "The barrier's saddle is that of the approach across the terrace, with the new bond's atoms still 3.6 Å apart. Its path ends 0.18 eV above the lowest adsorbed product found.", "r²SCAN+rVV10": 0.13, "rev-vdW-DF2": 0.08, "RPBE": 0.07}, {"member": "F", "note": "The barrier counts from before a move of 1.7 Å to the path's start, whose own saddle wasn't located. Its path ends 0.36 eV above the lowest adsorbed product found. ", "r²SCAN+rVV10": 0.05, "rev-vdW-DF2": 0.01, "RPBE": 0.03}, {"member": "Cl", "note": "Its own record lists a doubt. Its saddle is very loose, or another motion's. The barrier's saddle is that of the approach across the terrace, with the new bond's atoms still 3.7 Å apart. Its path ends 0.46 eV above the lowest adsorbed product found.", "r²SCAN+rVV10": 0.06, "rev-vdW-DF2": 0.03, "RPBE": 0.04}, {"member": "Br", "note": "Its own record lists a doubt. Its saddle is very loose, or another motion's. The barrier's saddle is that of the approach across the terrace, with the new bond's atoms still 4.2 Å apart. The barrier counts from before a move of 3.0 Å to the path's start, whose own saddle wasn't located. Its path ends 0.32 eV above the lowest adsorbed product found.", "r²SCAN+rVV10": 0.04, "rev-vdW-DF2": 0.04, "RPBE": 0.04}], "agreement": {"margin": 0.03, "all methods but RPBE": {"on_each_member's_sign": {"agree": 2, "disagree": 0, "too_close_to_tell": 2}, "on_each_pair's_order": {"agree": 3, "disagree": 0, "too_close_to_tell": 3}}, "all methods": {"on_each_member's_sign": {"agree": 2, "disagree": 0, "too_close_to_tell": 2}, "on_each_pair's_order": {"agree": 1, "disagree": 0, "too_close_to_tell": 5}}, "rev-vdW-DF2 against r²SCAN+rVV10": {"on_each_member's_sign": {"agree": 2, "disagree": 0, "too_close_to_tell": 2}, "on_each_pair's_order": {"agree": 3, "disagree": 0, "too_close_to_tell": 3}, "mean_difference": -0.03, "mean_absolute_difference_as_percent_of_the_mean_size": 42.9, "mean_absolute_difference_in_changes_between_members_as_percent_of_their_mean_size": 57.1}, "RPBE against r²SCAN+rVV10": {"on_each_member's_sign": {"agree": 3, "disagree": 0, "too_close_to_tell": 1}, "on_each_pair's_order": {"agree": 1, "disagree": 0, "too_close_to_tell": 5}, "mean_difference": -0.025, "mean_absolute_difference_as_percent_of_the_mean_size": 35.7, "mean_absolute_difference_in_changes_between_members_as_percent_of_their_mean_size": 64.3}}}, {"quantity": "the reaction energy of the ligand's uptake, to the lowest adsorbed product found, in eV", "methods_and_checks": ["Plane-wave PAW DFT on slabs in the DFT code, with no zero-point terms. A learned potential proposed the structures, r²SCAN+rVV10 converged them, and any other method is a single point on those. This sort of step hasn't been checked against measurements. In a related check of 14 measured bonds of H, O, Cl and I atoms to metals, r²SCAN+rVV10 overbound by a mean 12% (28% in the four with a halogen), where RPBE erred by 5%. RPBE has no dispersion term, so can put a state that dispersion binds, as it does a large adsorbed molecule, far too high. The methods' agreement is therefore also counted without it."], "members": [{"member": "H", "r²SCAN+rVV10": -0.51, "rev-vdW-DF2": -0.44, "RPBE": -0.57}, {"member": "F", "r²SCAN+rVV10": -0.57, "rev-vdW-DF2": -0.44, "RPBE": -0.6}, {"member": "Cl", "note": "Its own record lists a doubt.", "r²SCAN+rVV10": -0.53, "rev-vdW-DF2": -0.34, "RPBE": -0.58}, {"member": "Br", "note": "Its own record lists a doubt.", "r²SCAN+rVV10": -0.48, "rev-vdW-DF2": -0.29, "RPBE": -0.55}], "agreement": {"margin": 0.03, "all methods but RPBE": {"on_each_member's_sign": {"agree": 4, "disagree": 0}, "on_each_pair's_order": {"agree": 3, "disagree": 0, "too_close_to_tell": 3}}, "all methods": {"on_each_member's_sign": {"agree": 4, "disagree": 0}, "on_each_pair's_order": {"agree": 1, "disagree": 0, "too_close_to_tell": 5}}, "rev-vdW-DF2 against r²SCAN+rVV10": {"on_each_member's_sign": {"agree": 4, "disagree": 0}, "on_each_pair's_order": {"agree": 3, "disagree": 0, "too_close_to_tell": 3}, "mean_difference": 0.145, "mean_absolute_difference_as_percent_of_the_mean_size": 27.8, "mean_absolute_difference_in_changes_between_members_as_percent_of_their_mean_size": 144.8}, "RPBE against r²SCAN+rVV10": {"on_each_member's_sign": {"agree": 4, "disagree": 0}, "on_each_pair's_order": {"agree": 1, "disagree": 0, "too_close_to_tell": 5}, "mean_difference": -0.0525, "mean_absolute_difference_as_percent_of_the_mean_size": 10.0, "mean_absolute_difference_in_changes_between_members_as_percent_of_their_mean_size": 44.8}}}, {"quantity": "the desorption energy of the lowest adsorbed product found, in eV", "methods_and_checks": ["Plane-wave PAW DFT on slabs in the DFT code, with no zero-point terms. A learned potential proposed the structures, r²SCAN+rVV10 converged them, and any other method is a single point on those. This sort of step hasn't been checked against measurements. In a related check of 14 measured bonds of H, O, Cl and I atoms to metals, r²SCAN+rVV10 overbound by a mean 12% (28% in the four with a halogen), where RPBE erred by 5%. RPBE has no dispersion term, so can put a state that dispersion binds, as it does a large adsorbed molecule, far too high. The methods' agreement is therefore also counted without it."], "members": [{"member": "H", "r²SCAN+rVV10": 2.43, "rev-vdW-DF2": 2.05, "RPBE": 1.84}, {"member": "F", "r²SCAN+rVV10": 1.57, "rev-vdW-DF2": 1.2, "RPBE": 1.03}, {"member": "Cl", "note": "Its own record lists a doubt.", "r²SCAN+rVV10": 1.74, "rev-vdW-DF2": 1.38, "RPBE": 1.14}, {"member": "Br", "note": "Its own record lists a doubt.", "r²SCAN+rVV10": 1.77, "rev-vdW-DF2": 1.42, "RPBE": 1.16}], "agreement": {"margin": 0.03, "all methods but RPBE": {"on_each_member's_sign": {"agree": 4, "disagree": 0}, "on_each_pair's_order": {"agree": 5, "disagree": 0, "too_close_to_tell": 1}}, "all methods": {"on_each_member's_sign": {"agree": 4, "disagree": 0}, "on_each_pair's_order": {"agree": 5, "disagree": 0, "too_close_to_tell": 1}}, "rev-vdW-DF2 against r²SCAN+rVV10": {"on_each_member's_sign": {"agree": 4, "disagree": 0}, "on_each_pair's_order": {"agree": 5, "disagree": 0, "too_close_to_tell": 1}, "mean_difference": -0.365, "mean_absolute_difference_as_percent_of_the_mean_size": 19.4, "mean_absolute_difference_in_changes_between_members_as_percent_of_their_mean_size": 3.8}, "RPBE against r²SCAN+rVV10": {"on_each_member's_sign": {"agree": 4, "disagree": 0}, "on_each_pair's_order": {"agree": 5, "disagree": 0, "too_close_to_tell": 1}, "mean_difference": -0.585, "mean_absolute_difference_as_percent_of_the_mean_size": 31.2, "mean_absolute_difference_in_changes_between_members_as_percent_of_their_mean_size": 8.4}}}, {"quantity": "the reaction energy, to the product in the gas, in eV", "methods_and_checks": ["Plane-wave PAW DFT on slabs in the DFT code, with no zero-point terms. A learned potential proposed the structures, r²SCAN+rVV10 converged them, and any other method is a single point on those. This sort of step hasn't been checked against measurements. In a related check of 14 measured bonds of H, O, Cl and I atoms to metals, r²SCAN+rVV10 overbound by a mean 12% (28% in the four with a halogen), where RPBE erred by 5%. RPBE has no dispersion term, so can put a state that dispersion binds, as it does a large adsorbed molecule, far too high. The methods' agreement is therefore also counted without it."], "members": [{"member": "H", "r²SCAN+rVV10": 1.92, "rev-vdW-DF2": 1.61, "RPBE": 1.27}, {"member": "F", "r²SCAN+rVV10": 1.0, "rev-vdW-DF2": 0.77, "RPBE": 0.43}, {"member": "Cl", "note": "Its own record lists a doubt.", "r²SCAN+rVV10": 1.21, "rev-vdW-DF2": 1.04, "RPBE": 0.56}, {"member": "Br", "note": "Its own record lists a doubt.", "r²SCAN+rVV10": 1.29, "rev-vdW-DF2": 1.12, "RPBE": 0.61}], "agreement": {"margin": 0.03, "all methods but RPBE": {"on_each_member's_sign": {"agree": 4, "disagree": 0}, "on_each_pair's_order": {"agree": 6, "disagree": 0}}, "all methods": {"on_each_member's_sign": {"agree": 4, "disagree": 0}, "on_each_pair's_order": {"agree": 6, "disagree": 0}}, "rev-vdW-DF2 against r²SCAN+rVV10": {"on_each_member's_sign": {"agree": 4, "disagree": 0}, "on_each_pair's_order": {"agree": 6, "disagree": 0}, "mean_difference": -0.22, "mean_absolute_difference_as_percent_of_the_mean_size": 16.2, "mean_absolute_difference_in_changes_between_members_as_percent_of_their_mean_size": 16.9}, "RPBE against r²SCAN+rVV10": {"on_each_member's_sign": {"agree": 4, "disagree": 0}, "on_each_pair's_order": {"agree": 6, "disagree": 0}, "mean_difference": -0.637, "mean_absolute_difference_as_percent_of_the_mean_size": 47.0, "mean_absolute_difference_in_changes_between_members_as_percent_of_their_mean_size": 11.6}}}]}